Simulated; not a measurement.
{"material": "amorphous SiO₂/largely crystalline HfO₂ with an oxide layer of 50% Al and 50% Ga", "family": "dipole layers between amorphous silica and largely crystalline hafnia", "design": {"dopant": "Ga", "codopant": "Al", "share": 50}, "added_cations_1e14_per_cm2": {"Al": 3.63, "Ga": 3.63}, "method": "Learned potentials made this structure. NEP89 quenched the two films, and PET-MAD relaxed them, and then, with every mass set to 25 u, melted the middle of the stack at 5000 K, held it at 3200 K for 4.5 ps, cooled it to 1400 K in 9 ps and then to 100 K, and relaxed it. r²SCAN at 500 eV (PAW, Γ point, dipole correction) then relaxed it for up to 12 steps, towards 0.12 eV/Å. Atoms tagged 0 stayed where the potentials put them, and those tagged 2 moved as one body. The undoped stacks' and crystalline oxides' values were calculated beforehand in the DFT code, with the same PAW files. A threshold shift is the vacuum step of a blank, which is the same stack with a layer of HfO₂, less this stack's.", "check_against_measurements": "This method missed its check: for six elements, differences between mean shifts were 0.32 V off, where 0.25 was allowed and predicting no change gives 0.44. That supports a large change's direction, and not its size. The other quantities are unchecked. Measured with Al alone, in other stacks: +40 mV for each 10¹⁴/cm² (Suarez-Segovia et al., IEEE Electron Device Letters), and +0.12 V for 0.56 nm of its oxide (Zheng et al., IEEE Transactions on Electron Devices, 2022). No measured shift was compared for Ga.", "limits": "There is no silicon channel, gate metal or fixed charge, and the layer was put at the interface by hand. The potentials have no explicit long-range electrostatics. PET-MAD's energies favour large dipoles more than r²SCAN's do, so it probably exaggerates differences between layers. The slab's free faces can set its gap. The melt's height is fixed by an assumed volume for each oxide, which the added thickness mostly repeats.", "note": "This is one small glass. Its step scatters from glass to glass by 0.6 to 1.2 V, depending on the layer, so only the mean of many is a prediction. A state's shares are as the DFT code divides it among the atoms, and another division would give other shares.", "zero_of_the_shifts": "The blank only adds HfO₂ to HfO₂, which should shift nothing, yet its vacuum step lies 0.26 ± 0.05 V from that of the stack with no layer, for an unknown cause. So the zero of these shifts is unsure by about that much, and those from the blank were mostly more negative than the measured ones.", "threshold_shift_of_all_cells_V": {"mean": 0.173, "standard_error": 0.076, "cells": 128, "mean_from_the_stack_with_no_layer": 0.437}, "r2SCAN": {"vacuum_step_hafnia_less_silica_eV": -0.123, "slab_gap_eV": 3.844, "highest_filled_state_shares": {"O": 0.95, "Si": 0.0, "Hf": 0.05, "Ga": 0.0, "Al": 0.0}, "lowest_empty_state_shares": {"O": 0.57, "Si": 0.04, "Hf": 0.16, "Ga": 0.19, "Al": 0.03}, "threshold_shift_V": -1.397, "largest_force_left_eV_per_angstrom": 0.117, "dopants": {"Al": {"effective_coordination_number": 4.02, "oxygen_bond_angstrom": 1.777, "share_of_its_oxygens_on_Si": 0.5, "share_of_its_oxygens_on_Hf": 0.5}, "Ga": {"effective_coordination_number": 4.42, "oxygen_bond_angstrom": 1.891, "share_of_its_oxygens_on_Si": 0.12, "share_of_its_oxygens_on_Hf": 0.82}}, "Si_O_Si_bridges": 42, "oxygens_on_one_Si": 11, "O_O_bonds": 0}, "structure_from_the_learned_potentials": {"cell_angstrom": [10.5, 10.5, 29.0], "elements": "O Si O Si O O O Si O O Si Si O O Si Si O Si O Si O O O O O O Si O O Si Si O Si O O O O O O O O O Si O Si Si Si Si O O O O O O O O Si Si O O O O Si Si O O Si O O O O Si O O Hf O Hf O O O O O O O Hf Hf O Hf O O O O O O O O O O O Hf O Hf O O O Hf Hf O Hf O Hf O O O O Hf O O O O O Hf Hf Hf O Hf O Hf O O O O O Hf Hf O Hf Hf Hf O Hf O Hf O O Ga O Ga O O Al O O Al Al O Ga Ga O Al O O O O", "tags": "10011010111001110001011000111001110010000001100101111000100010110011111012112111111111122212211122222221211122212221212122211111222121122221112211111111111111111111", "positions_angstrom": [[4.88, 6.157, 15.207], [8.084, 5.656, 6.821], [2.458, 1.23, 8.017], [0.344, 1.154, 12.328], [4.333, 6.245, 10.142], [4.621, 7.228, 5.726], [1.984, 3.114, 10.138], [8.967, 0.831, 7.405], [3.882, 7.35, 12.436], [8.521, 5.693, 13.52], [0.768, 3.746, 11.107], [7.81, 8.662, 7.022], [7.625, 8.585, 8.655], [8.362, 6.292, 10.893], [2.258, 7.506, 12.465], [6.602, 9.202, 9.736], [8.011, 5.58, 8.449], [2.859, 3.557, 5.988], [8.404, 7.239, 6.494], [7.665, 5.618, 12.184], [5.014, 1.647, 7.464], [7.452, 9.284, 13.067], [9.986, 4.365, 10.288], [6.356, 9.006, 6.39], [0.539, 3.223, 8.185], [4.599, 8.04, 8.189], [6.043, 1.034, 11.369], [7.414, 4.015, 11.967], [6.164, 6.23, 12.263], [5.016, 5.669, 6.14], [3.93, 6.607, 8.615], [5.875, 8.224, 10.726], [1.23, 7.373, 9.482], [1.535, 4.623, 12.22], [9.648, 1.973, 6.456], [4.716, 5.544, 7.718], [0.787, 0.517, 10.891], [10.43, 6.488, 9.173], [6.643, 5.344, 6.056], [5.637, 10.237, 8.979], [2.336, 6.854, 8.373], [2.965, 3.714, 7.599], [6.07, 1.26, 8.61], [6.694, 1.718, 12.694], [5.058, 6.983, 11.392], [10.417, 3.417, 6.667], [4.815, 8.59, 6.66], [8.473, 9.885, 12.024], [9.85, 0.458, 8.7], [9.398, 9.212, 10.848], [4.951, 0.111, 12.03], [10.462, 2.667, 11.997], [1.676, 7.056, 11.012], [3.967, 4.629, 5.393], [7.546, 1.38, 7.963], [0.984, 8.976, 9.265], [4.677, 4.57, 15.02], [3.644, 0.997, 6.875], [3.87, 9.921, 6.445], [9.304, 4.615, 6.436], [5.46, 3.862, 13.754], [1.226, 3.705, 5.684], [9.172, 5.627, 9.663], [6.885, 3.242, 13.274], [8.76, 9.914, 6.617], [3.258, 1.998, 5.628], [10.485, 10.054, 9.899], [0.438, 4.221, 15.058], [5.894, 2.0, 10.067], [7.97, 3.222, 14.522], [1.462, 1.094, 13.448], [2.073, 2.758, 8.552], [6.39, 10.118, 17.992], [3.214, 9.174, 21.785], [8.708, 4.226, 18.426], [6.938, 4.914, 19.156], [1.462, 8.06, 22.071], [1.469, 7.718, 19.829], [3.152, 10.403, 18.241], [3.342, 2.97, 17.977], [9.505, 6.12, 18.467], [8.38, 4.759, 16.496], [5.062, 2.748, 19.907], [4.529, 5.75, 18.767], [3.361, 1.559, 19.474], [2.777, 6.82, 18.492], [4.982, 0.299, 19.86], [10.213, 0.146, 23.174], [8.461, 4.244, 23.6], [4.96, 4.244, 23.607], [6.53, 0.838, 15.322], [8.464, 1.438, 23.549], [1.464, 9.498, 23.597], [5.035, 8.049, 19.888], [6.789, 7.078, 17.372], [1.283, 7.887, 17.294], [10.212, 9.174, 21.784], [8.461, 9.496, 23.6], [4.962, 6.687, 23.55], [3.214, 5.394, 23.176], [10.209, 1.397, 21.589], [3.214, 0.143, 23.176], [1.459, 6.688, 23.542], [6.975, 2.638, 17.872], [1.458, 1.44, 23.546], [10.108, 1.426, 19.421], [10.132, 8.087, 19.019], [8.544, 2.76, 19.927], [6.712, 0.144, 23.176], [3.215, 3.924, 21.785], [8.461, 2.808, 22.074], [8.499, 0.223, 19.625], [6.708, 3.925, 21.786], [3.214, 1.397, 21.594], [4.963, 9.495, 23.603], [1.568, 3.478, 16.829], [6.707, 6.648, 21.594], [3.825, 10.123, 14.573], [6.71, 9.176, 21.784], [1.476, 2.128, 19.953], [10.212, 6.646, 21.589], [8.461, 8.059, 22.073], [6.711, 5.393, 23.178], [1.554, 10.133, 17.089], [1.966, 5.294, 17.633], [7.658, 9.854, 16.55], [8.729, 0.99, 16.677], [5.672, 10.159, 13.986], [1.465, 4.246, 23.599], [3.214, 6.647, 21.592], [4.966, 1.438, 23.552], [9.413, 0.462, 12.752], [8.464, 6.685, 23.544], [5.195, 3.969, 18.262], [6.584, 6.848, 19.466], [10.213, 3.922, 21.784], [4.962, 8.057, 22.075], [1.464, 2.808, 22.072], [10.213, 5.394, 23.173], [8.294, 7.906, 19.918], [6.813, 1.167, 19.482], [10.382, 3.117, 18.016], [4.961, 2.807, 22.076], [6.711, 1.399, 21.592], [3.048, 4.232, 14.931], [7.484, 2.256, 16.079], [1.486, 1.486, 16.574], [4.738, 9.402, 18.619], [4.12, 8.041, 17.347], [9.801, 6.618, 15.466], [2.216, 10.123, 13.935], [9.069, 8.556, 17.229], [1.716, 6.673, 13.884], [5.404, 7.436, 16.239], [9.229, 4.867, 14.897], [1.859, 9.01, 12.671], [0.849, 7.559, 15.45], [8.598, 6.727, 16.87], [6.245, 8.746, 15.399], [1.695, 4.816, 13.922], [7.3, 10.442, 10.804], [1.196, 9.359, 15.22], [5.345, 3.838, 16.288], [0.327, 10.118, 18.665]]}, "structure_after_r2SCAN": {"cell_angstrom": [10.5, 10.5, 29.0], "elements": "O Si O Si O O O Si O O Si Si O O Si Si O Si O Si O O O O O O Si O O Si Si O Si O O O O O O O O O Si O Si Si Si Si O O O O O O O O Si Si O O O O Si Si O O Si O O O O Si O O Hf O Hf O O O O O O O Hf Hf O Hf O O O O O O O O O O O Hf O Hf O O O Hf Hf O Hf O Hf O O O O Hf O O O O O Hf Hf Hf O Hf O Hf O O O O O Hf Hf O Hf Hf Hf O Hf O Hf O O Ga O Ga O O Al O O Al Al O Ga Ga O Al O O O O", "tags": "10011010111001110001011000111001110010000001100101111000100010110011111012112111111111122212211122222221211122212221212122211111222121122221112211111111111111111111", "positions_angstrom": [[4.947, 6.124, 15.132], [8.084, 5.656, 6.821], [2.458, 1.23, 8.017], [0.336, 1.19, 12.291], [4.346, 6.239, 10.133], [4.621, 7.228, 5.726], [1.985, 3.117, 10.131], [8.967, 0.831, 7.405], [3.914, 7.401, 12.402], [8.518, 5.706, 13.488], [0.761, 3.759, 11.08], [7.81, 8.662, 7.022], [7.625, 8.585, 8.655], [8.376, 6.325, 10.878], [2.289, 7.538, 12.422], [6.614, 9.216, 9.735], [8.011, 5.58, 8.449], [2.859, 3.557, 5.988], [8.404, 7.239, 6.494], [7.675, 5.627, 12.152], [5.014, 1.647, 7.464], [7.455, 9.307, 13.042], [9.98, 4.368, 10.256], [6.356, 9.006, 6.39], [0.539, 3.223, 8.185], [4.599, 8.04, 8.189], [6.044, 1.042, 11.346], [7.459, 4.027, 11.895], [6.17, 6.22, 12.236], [5.016, 5.669, 6.14], [3.93, 6.607, 8.615], [5.9, 8.22, 10.707], [1.229, 7.375, 9.474], [1.542, 4.631, 12.177], [9.648, 1.973, 6.456], [4.716, 5.544, 7.718], [0.786, 0.547, 10.86], [10.43, 6.488, 9.173], [6.643, 5.344, 6.056], [5.637, 10.237, 8.979], [2.336, 6.854, 8.373], [2.965, 3.714, 7.599], [6.07, 1.26, 8.61], [6.729, 1.723, 12.638], [5.078, 6.989, 11.37], [10.417, 3.417, 6.667], [4.815, 8.59, 6.66], [8.48, 9.902, 12.011], [9.85, 0.458, 8.7], [9.408, 9.221, 10.845], [4.945, 0.118, 11.987], [10.43, 2.693, 11.958], [1.701, 7.049, 10.988], [3.967, 4.629, 5.393], [7.546, 1.38, 7.963], [0.984, 8.976, 9.265], [4.74, 4.543, 14.927], [3.644, 0.997, 6.875], [3.87, 9.921, 6.445], [9.304, 4.615, 6.436], [5.477, 3.858, 13.625], [1.226, 3.705, 5.684], [9.169, 5.636, 9.656], [6.923, 3.247, 13.199], [8.76, 9.914, 6.617], [3.258, 1.998, 5.628], [10.488, 10.058, 9.896], [0.494, 4.234, 14.981], [5.885, 2.01, 10.05], [7.996, 3.225, 14.443], [1.481, 1.143, 13.379], [2.073, 2.758, 8.552], [6.511, 10.11, 17.889], [3.294, 9.26, 21.635], [8.818, 4.28, 18.318], [7.04, 4.961, 19.017], [1.542, 8.146, 21.92], [1.544, 7.809, 19.71], [3.233, 10.433, 18.116], [3.452, 3.011, 17.839], [9.626, 6.167, 18.343], [8.44, 4.803, 16.399], [5.141, 2.806, 19.772], [4.666, 5.794, 18.615], [3.45, 1.604, 19.331], [2.875, 6.868, 18.424], [5.074, 0.35, 19.719], [10.293, 0.233, 23.023], [8.541, 4.331, 23.449], [5.04, 4.33, 23.456], [6.471, 0.851, 15.252], [8.544, 1.525, 23.398], [1.545, 9.585, 23.447], [5.079, 8.092, 19.749], [6.892, 7.127, 17.242], [1.421, 7.911, 17.179], [10.292, 9.261, 21.634], [8.541, 9.583, 23.449], [5.042, 6.773, 23.399], [3.294, 5.48, 23.025], [10.289, 1.483, 21.438], [3.294, 0.23, 23.026], [1.539, 6.774, 23.392], [7.066, 2.652, 17.766], [1.538, 1.526, 23.396], [10.208, 1.477, 19.296], [10.197, 8.154, 18.917], [8.638, 2.812, 19.793], [6.793, 0.231, 23.025], [3.295, 4.011, 21.634], [8.541, 2.895, 21.923], [8.602, 0.268, 19.51], [6.788, 4.012, 21.636], [3.294, 1.484, 21.443], [5.043, 9.582, 23.452], [1.663, 3.517, 16.746], [6.787, 6.734, 21.443], [3.777, 10.118, 14.54], [6.79, 9.262, 21.633], [1.568, 2.202, 19.791], [10.292, 6.733, 21.439], [8.541, 8.146, 21.923], [6.791, 5.48, 23.027], [1.638, 10.172, 16.956], [2.076, 5.31, 17.604], [7.713, 9.822, 16.399], [8.758, 0.963, 16.465], [5.624, 10.161, 13.954], [1.545, 4.332, 23.449], [3.294, 6.734, 21.442], [5.046, 1.524, 23.401], [9.42, 0.484, 12.727], [8.544, 6.772, 23.393], [5.304, 3.995, 18.133], [6.634, 6.88, 19.336], [10.293, 4.009, 21.634], [5.042, 8.144, 21.924], [1.544, 2.895, 21.922], [10.293, 5.48, 23.022], [8.359, 7.954, 19.769], [6.914, 1.194, 19.362], [10.454, 3.143, 17.872], [5.041, 2.894, 21.926], [6.791, 1.486, 21.441], [3.105, 4.238, 14.855], [7.486, 2.242, 15.977], [1.615, 1.528, 16.472], [4.823, 9.452, 18.481], [4.205, 8.058, 17.232], [9.891, 6.621, 15.356], [2.189, 10.154, 13.858], [9.176, 8.586, 17.088], [1.781, 6.697, 13.822], [5.47, 7.414, 16.151], [9.289, 4.876, 14.82], [1.877, 9.043, 12.582], [0.908, 7.595, 15.383], [8.697, 6.755, 16.763], [6.244, 8.736, 15.284], [1.746, 4.841, 13.867], [7.309, 10.453, 10.778], [1.13, 9.406, 15.104], [5.45, 3.78, 16.151], [0.412, 10.172, 18.518]]}, "run_times": ["melt and quench of 2 cells with the learned potential PET-MAD, 64 runs (164 atoms): 2,013 to 5,082 s each on 4 vCPUs (AMD EPYC, Intel Xeon).", "r²SCAN relaxation, 128 runs (164 atoms): 107 to 628 s each on 16 vCPUs (AMD EPYC, Intel Xeon).", "HSE06 single point, 4 runs (164 atoms): 346 to 918 s each on 16 vCPUs (AMD EPYC, Intel Xeon)."]}